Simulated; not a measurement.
{"series": "A metal's adatom takes a ligand from the terrace and desorbs (the metal and its face: Ta on Ta(110); the element that it takes: F; the atoms of that element that it already has: 0; its other ligands, which are O atoms: 1)", "what_changes": "the atoms of that element on the cell's terrace", "about": "These values are gathered from the members' own records, and the series may have further members that aren't given here. A pair of members is compared in the methods that have both. The methods disagree on it if two put it in opposite orders, each by more than any stated margin, and it's otherwise too close to tell if one is within that margin. Signs are counted likewise. A percentage is null where the mean size is within the margin. Agreement between methods doesn't show that they're right.", "quantities": [{"quantity": "the barrier to the ligand's uptake, from the lowest earlier minimum, in eV", "methods_and_checks": ["Plane-wave PAW DFT on slabs in the DFT code, with no zero-point terms. A learned potential proposed the structures, r²SCAN+rVV10 converged them, and any other method is a single point on those. This sort of step hasn't been checked against measurements. In a related check of 14 measured bonds of H, O, Cl and I atoms to metals, r²SCAN+rVV10 overbound by a mean 12% (28% in the four with a halogen), where RPBE erred by 5%. RPBE has no dispersion term, so can put a state that dispersion binds, as it does a large adsorbed molecule, far too high. The methods' agreement is therefore also counted without it. Each member's path starts from just one arrangement. So a difference of several tenths of an eV, or as much as a barrier itself, may only reflect the side from which the ligand comes, or a missed path."], "members": [{"member": "1", "note": "Its own record lists a doubt. It counts from a form of the surface 0.19 eV below the prepared one. The barrier counts from before a move of 4.1 Å to the path's start, whose own saddle wasn't located. ", "r²SCAN+rVV10": 0.52, "rev-vdW-DF2": 0.46, "RPBE": 0.5}, {"member": "4", "note": "Its own record lists a doubt. It counts from a form of the surface 0.28 eV below the prepared one. Its path ends 0.53 eV above the lowest adsorbed product found.", "r²SCAN+rVV10": 0.64, "rev-vdW-DF2": 0.5, "RPBE": 0.56}, {"member": "9", "note": "Its path ends 0.58 eV above the lowest adsorbed product found.", "r²SCAN+rVV10": 0.6, "rev-vdW-DF2": 0.43, "RPBE": 0.24}], "agreement": {"margin": 0.03, "all methods but RPBE": {"on_each_member's_sign": {"agree": 3, "disagree": 0}, "on_each_pair's_order": {"agree": 2, "disagree": 0, "too_close_to_tell": 1}}, "all methods": {"on_each_member's_sign": {"agree": 3, "disagree": 0}, "on_each_pair's_order": {"agree": 2, "disagree": 1}}, "rev-vdW-DF2 against r²SCAN+rVV10": {"on_each_member's_sign": {"agree": 3, "disagree": 0}, "on_each_pair's_order": {"agree": 2, "disagree": 0, "too_close_to_tell": 1}, "mean_difference": -0.123, "mean_absolute_difference_as_percent_of_the_mean_size": 21.0, "mean_absolute_difference_in_changes_between_members_as_percent_of_their_mean_size": 91.7}, "RPBE against r²SCAN+rVV10": {"on_each_member's_sign": {"agree": 3, "disagree": 0}, "on_each_pair's_order": {"agree": 2, "disagree": 1}, "mean_difference": -0.153, "mean_absolute_difference_as_percent_of_the_mean_size": 26.1, "mean_absolute_difference_in_changes_between_members_as_percent_of_their_mean_size": 283.3}}}, {"quantity": "the reaction energy of the ligand's uptake, to the lowest adsorbed product found, in eV", "methods_and_checks": ["Plane-wave PAW DFT on slabs in the DFT code, with no zero-point terms. A learned potential proposed the structures, r²SCAN+rVV10 converged them, and any other method is a single point on those. This sort of step hasn't been checked against measurements. In a related check of 14 measured bonds of H, O, Cl and I atoms to metals, r²SCAN+rVV10 overbound by a mean 12% (28% in the four with a halogen), where RPBE erred by 5%. RPBE has no dispersion term, so can put a state that dispersion binds, as it does a large adsorbed molecule, far too high. The methods' agreement is therefore also counted without it."], "members": [{"member": "1", "note": "Its own record lists a doubt. It counts from a form of the surface 0.19 eV below the prepared one.", "r²SCAN+rVV10": -0.3, "rev-vdW-DF2": -0.42, "RPBE": -0.64}, {"member": "4", "note": "Its own record lists a doubt. It counts from a form of the surface 0.28 eV below the prepared one.", "r²SCAN+rVV10": -0.39, "rev-vdW-DF2": -0.54, "RPBE": -0.84}, {"member": "9", "r²SCAN+rVV10": -0.42, "rev-vdW-DF2": -0.53, "RPBE": -0.89}], "agreement": {"margin": 0.03, "all methods but RPBE": {"on_each_member's_sign": {"agree": 3, "disagree": 0}, "on_each_pair's_order": {"agree": 2, "disagree": 0, "too_close_to_tell": 1}}, "all methods": {"on_each_member's_sign": {"agree": 3, "disagree": 0}, "on_each_pair's_order": {"agree": 2, "disagree": 0, "too_close_to_tell": 1}}, "rev-vdW-DF2 against r²SCAN+rVV10": {"on_each_member's_sign": {"agree": 3, "disagree": 0}, "on_each_pair's_order": {"agree": 2, "disagree": 0, "too_close_to_tell": 1}, "mean_difference": -0.127, "mean_absolute_difference_as_percent_of_the_mean_size": 34.2, "mean_absolute_difference_in_changes_between_members_as_percent_of_their_mean_size": 33.3}, "RPBE against r²SCAN+rVV10": {"on_each_member's_sign": {"agree": 3, "disagree": 0}, "on_each_pair's_order": {"agree": 2, "disagree": 0, "too_close_to_tell": 1}, "mean_difference": -0.42, "mean_absolute_difference_as_percent_of_the_mean_size": 113.5, "mean_absolute_difference_in_changes_between_members_as_percent_of_their_mean_size": 108.3}}}, {"quantity": "the desorption energy of the lowest adsorbed product found, in eV", "methods_and_checks": ["Plane-wave PAW DFT on slabs in the DFT code, with no zero-point terms. A learned potential proposed the structures, r²SCAN+rVV10 converged them, and any other method is a single point on those. This sort of step hasn't been checked against measurements. In a related check of 14 measured bonds of H, O, Cl and I atoms to metals, r²SCAN+rVV10 overbound by a mean 12% (28% in the four with a halogen), where RPBE erred by 5%. RPBE has no dispersion term, so can put a state that dispersion binds, as it does a large adsorbed molecule, far too high. The methods' agreement is therefore also counted without it."], "members": [{"member": "1", "note": "Its own record lists a doubt.", "r²SCAN+rVV10": 6.16, "rev-vdW-DF2": 5.59, "RPBE": 4.7}, {"member": "4", "note": "Its own record lists a doubt.", "r²SCAN+rVV10": 6.25, "rev-vdW-DF2": 5.74, "RPBE": 4.92}, {"member": "9", "r²SCAN+rVV10": 5.86, "rev-vdW-DF2": 5.36, "RPBE": 4.49}], "agreement": {"margin": 0.03, "all methods but RPBE": {"on_each_member's_sign": {"agree": 3, "disagree": 0}, "on_each_pair's_order": {"agree": 3, "disagree": 0}}, "all methods": {"on_each_member's_sign": {"agree": 3, "disagree": 0}, "on_each_pair's_order": {"agree": 3, "disagree": 0}}, "rev-vdW-DF2 against r²SCAN+rVV10": {"on_each_member's_sign": {"agree": 3, "disagree": 0}, "on_each_pair's_order": {"agree": 3, "disagree": 0}, "mean_difference": -0.527, "mean_absolute_difference_as_percent_of_the_mean_size": 8.6, "mean_absolute_difference_in_changes_between_members_as_percent_of_their_mean_size": 17.9}, "RPBE against r²SCAN+rVV10": {"on_each_member's_sign": {"agree": 3, "disagree": 0}, "on_each_pair's_order": {"agree": 3, "disagree": 0}, "mean_difference": -1.39, "mean_absolute_difference_as_percent_of_the_mean_size": 22.8, "mean_absolute_difference_in_changes_between_members_as_percent_of_their_mean_size": 33.3}}}, {"quantity": "the reaction energy, to the product in the gas, in eV", "methods_and_checks": ["Plane-wave PAW DFT on slabs in the DFT code, with no zero-point terms. A learned potential proposed the structures, r²SCAN+rVV10 converged them, and any other method is a single point on those. This sort of step hasn't been checked against measurements. In a related check of 14 measured bonds of H, O, Cl and I atoms to metals, r²SCAN+rVV10 overbound by a mean 12% (28% in the four with a halogen), where RPBE erred by 5%. RPBE has no dispersion term, so can put a state that dispersion binds, as it does a large adsorbed molecule, far too high. The methods' agreement is therefore also counted without it."], "members": [{"member": "1", "note": "Its own record lists a doubt. It counts from a form of the surface 0.19 eV below the prepared one.", "r²SCAN+rVV10": 5.86, "rev-vdW-DF2": 5.17, "RPBE": 4.06}, {"member": "4", "note": "Its own record lists a doubt. It counts from a form of the surface 0.28 eV below the prepared one.", "r²SCAN+rVV10": 5.86, "rev-vdW-DF2": 5.2, "RPBE": 4.09}, {"member": "9", "r²SCAN+rVV10": 5.44, "rev-vdW-DF2": 4.83, "RPBE": 3.59}], "agreement": {"margin": 0.03, "all methods but RPBE": {"on_each_member's_sign": {"agree": 3, "disagree": 0}, "on_each_pair's_order": {"agree": 2, "disagree": 0, "too_close_to_tell": 1}}, "all methods": {"on_each_member's_sign": {"agree": 3, "disagree": 0}, "on_each_pair's_order": {"agree": 2, "disagree": 0, "too_close_to_tell": 1}}, "rev-vdW-DF2 against r²SCAN+rVV10": {"on_each_member's_sign": {"agree": 3, "disagree": 0}, "on_each_pair's_order": {"agree": 2, "disagree": 0, "too_close_to_tell": 1}, "mean_difference": -0.653, "mean_absolute_difference_as_percent_of_the_mean_size": 11.4, "mean_absolute_difference_in_changes_between_members_as_percent_of_their_mean_size": 19.0}, "RPBE against r²SCAN+rVV10": {"on_each_member's_sign": {"agree": 3, "disagree": 0}, "on_each_pair's_order": {"agree": 2, "disagree": 0, "too_close_to_tell": 1}, "mean_difference": -1.81, "mean_absolute_difference_as_percent_of_the_mean_size": 31.6, "mean_absolute_difference_in_changes_between_members_as_percent_of_their_mean_size": 19.0}}}]}